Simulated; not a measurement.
{"material": "amorphous P₀.₇Ta₀.₃O₂.₅ on GaN", "family": "amorphous insulators on GaN and silicon carbide", "design": {"channel": "GaN", "host": "P", "guest": "Ta", "share": 0.3, "nitrogen": 0}, "what": "one periodic stack of amorphous P₀.₇Ta₀.₃O₂.₅ and GaN(0001), with two interfaces", "formula": "Ga120Ta9H18N120O84P21", "method": "Quenched from the melt with the learned potential PET-MAD, and partly relaxed in r²SCAN with the channel's inner planes held. The barriers use this stack's line-up, HSE06 edges for the channel, and dielectric-dependent PBE0 edges for the vibrating glass. The channel is two mirrored halves, whose backs are capped with hydrogen and face each other across a gap.", "check_against_measurements": {"summary": "Barriers for holes were compared with 18 photoemission values from three groups, mostly of simple oxides on GaN. A change of insulator within one group's values was 0.63 eV off, against 1.03 eV for predicting no change, but among the metal oxides alone it was hardly better than predicting no change. Barriers for electrons failed the same check (1.6 eV off, no better than no change), and oxynitrides, the interface's own dipole and the other properties are unchecked.", "properties": {"barrier for holes": {"bar": "missed, with an error in a change of 0.63 eV, where 0.5 was allowed and predicting no change gives 1.03", "least_change_taken_as_resolved": "0.65 eV"}}, "failed": {"barrier for electrons": "an error in a change of 1.63 eV, against a bar of 0.50 and 1.60 for predicting no change"}}, "known_limit": "Against 12 measured cases on GaN and SiC, ten of this method's conduction edges were within about 0.8 eV, as often high as low. MgO's was about 3 eV too low, and that of an oxide of Al and Ti 1.5 eV too high. So a change in the barrier for electrons between insulators was no better than predicting none.", "caveats": ["By our own rule, a cell is partly crystallised if its cations' strongest Bragg peak is over half a perfect crystal's. Glassy ones have 0.15 to 0.4 of it, and some lie between.", "The hybrid's gaps of these glasses can miss those of real films by about 2 eV either way. Silica's is 9.9 eV against a measured 8.9 (Afanas'ev and Stesmans, 2000), and MgO's barriers on GaN are 2.3 eV for holes and 0.1 for electrons, against a measured 1.2 and 2.8 (Supardan and colleagues, 2019)."], "quench_ps": 13.8, "partly_crystallised": false, "strongest_bragg_peak_of_the_cations": 0.254, "barriers_ev": {"electrons": 4.103, "holes": -0.56}, "r2scan_gap_at_one_k_point_ev": 0.147, "largest_force_left_ev_angstrom": 0.175, "structure_from_learned_potential": {"lattice_angstrom": [[9.567, 5.524, 0.0], [-9.567, 5.524, 0.0], [0.0, 0.0, 48.314]], "sites_fractional": [["Ga", 0.0008, 0.4982, 0.578], ["Ga", 0.1675, 0.8305, 0.5805], ["Ga", 0.0046, 0.0013, 0.5809], ["Ga", 0.1666, 0.3314, 0.5869], ["Ga", 0.3368, 0.6679, 0.5803], ["Ga", 0.3325, 0.162, 0.578], ["Ga", 0.5002, 0.494, 0.5834], ["Ga", 0.6672, 0.8328, 0.5792], ["Ga", 0.5006, 0.9972, 0.5795], ["Ga", 0.6668, 0.3307, 0.5785], ["Ga", 0.8344, 0.6657, 0.5797], ["Ga", 0.8325, 0.1653, 0.5781], ["N", 0.1705, 0.6663, 0.567], ["N", 0.3327, 0.9944, 0.5671], ["N", 0.1671, 0.1697, 0.5681], ["N", 0.3331, 0.4979, 0.5702], ["N", 0.5014, 0.8321, 0.566], ["N", 0.4998, 0.3317, 0.5673], ["N", 0.666, 0.6643, 0.5683], ["N", 0.8361, 0.9979, 0.5677], ["N", 0.664, 0.1639, 0.5665], ["N", 0.8322, 0.4983, 0.5665], ["N", 0.0024, 0.8345, 0.5676], ["N", 0.0025, 0.3319, 0.5675], ["Ga", 0.168, 0.6672, 0.5266], ["Ga", 0.3331, 0.9987, 0.5265], ["Ga", 0.166, 0.1682, 0.5275], ["Ga", 0.3327, 0.4986, 0.5284], ["Ga", 0.4998, 0.8328, 0.5263], ["Ga", 0.5, 0.3341, 0.5268], ["Ga", 0.666, 0.6657, 0.5273], ["Ga", 0.834, 0.9993, 0.5268], ["Ga", 0.666, 0.1662, 0.5262], ["Ga", 0.8332, 0.5, 0.5263], ["Ga", 0.0007, 0.8341, 0.527], ["Ga", 0.0018, 0.3334, 0.5271], ["N", 0.0, 0.5, 0.5137], ["N", 0.1667, 0.8333, 0.5137], ["N", 0.0, 0.0, 0.5137], ["N", 0.1667, 0.3333, 0.5137], ["N", 0.3333, 0.6667, 0.5137], ["N", 0.3333, 0.1667, 0.5137], ["N", 0.5, 0.5, 0.5137], ["N", 0.6667, 0.8333, 0.5137], ["N", 0.5, 0.0, 0.5137], ["N", 0.6667, 0.3333, 0.5137], ["N", 0.8333, 0.6667, 0.5137], ["N", 0.8333, 0.1667, 0.5137], ["Ga", 0.0, 0.5, 0.4732], ["Ga", 0.1667, 0.8333, 0.4732], ["Ga", 0.0, 0.0, 0.4732], ["Ga", 0.1667, 0.3333, 0.4732], ["Ga", 0.3333, 0.6667, 0.4732], ["Ga", 0.3333, 0.1667, 0.4732], ["Ga", 0.5, 0.5, 0.4732], ["Ga", 0.6667, 0.8333, 0.4732], ["Ga", 0.5, 0.0, 0.4732], ["Ga", 0.6667, 0.3333, 0.4732], ["Ga", 0.8333, 0.6667, 0.4732], ["Ga", 0.8333, 0.1667, 0.4732], ["N", 0.1667, 0.6667, 0.46], ["N", 0.3333, 1.0, 0.46], ["N", 0.1667, 0.1667, 0.46], ["N", 0.3333, 0.5, 0.46], ["N", 0.5, 0.8333, 0.46], ["N", 0.5, 0.3333, 0.46], ["N", 0.6667, 0.6667, 0.46], ["N", 0.8333, 1.0, 0.46], ["N", 0.6667, 0.1667, 0.46], ["N", 0.8333, 0.5, 0.46], ["N", 0.0, 0.8333, 0.46], ["N", 1.0, 0.3333, 0.46], ["Ga", 0.1667, 0.6667, 0.4195], ["Ga", 0.3333, 1.0, 0.4195], ["Ga", 0.1667, 0.1667, 0.4195], ["Ga", 0.3333, 0.5, 0.4195], ["Ga", 0.5, 0.8333, 0.4195], ["Ga", 0.5, 0.3333, 0.4195], ["Ga", 0.6667, 0.6667, 0.4195], ["Ga", 0.8333, 1.0, 0.4195], ["Ga", 0.6667, 0.1667, 0.4195], ["Ga", 0.8333, 0.5, 0.4195], ["Ga", 0.0, 0.8333, 0.4195], ["Ga", 1.0, 0.3333, 0.4195], ["N", 0.0, 0.5, 0.4062], ["N", 0.1667, 0.8333, 0.4062], ["N", 0.0, 0.0, 0.4062], ["N", 0.1667, 0.3333, 0.4062], ["N", 0.3333, 0.6667, 0.4062], ["N", 0.3333, 0.1667, 0.4062], ["N", 0.5, 0.5, 0.4062], ["N", 0.6667, 0.8333, 0.4062], ["N", 0.5, 0.0, 0.4062], ["N", 0.6667, 0.3333, 0.4062], ["N", 0.8333, 0.6667, 0.4062], ["N", 0.8333, 0.1667, 0.4062], ["Ga", 0.0, 0.5, 0.3657], ["Ga", 0.1667, 0.8333, 0.3657], ["Ga", 0.0, 0.0, 0.3657], ["Ga", 0.1667, 0.3333, 0.3657], ["Ga", 0.3333, 0.6667, 0.3657], ["Ga", 0.3333, 0.1667, 0.3657], ["Ga", 0.5, 0.5, 0.3657], ["Ga", 0.6667, 0.8333, 0.3657], ["Ga", 0.5, 0.0, 0.3657], ["Ga", 0.6667, 0.3333, 0.3657], ["Ga", 0.8333, 0.6667, 0.3657], ["Ga", 0.8333, 0.1667, 0.3657], ["N", 0.1667, 0.6667, 0.3525], ["N", 0.3333, 1.0, 0.3525], ["N", 0.1667, 0.1667, 0.3525], ["N", 0.3333, 0.5, 0.3525], ["N", 0.5, 0.8333, 0.3525], ["N", 0.5, 0.3333, 0.3525], ["N", 0.6667, 0.6667, 0.3525], ["N", 0.8333, 1.0, 0.3525], ["N", 0.6667, 0.1667, 0.3525], ["N", 0.8333, 0.5, 0.3525], ["N", 0.0, 0.8333, 0.3525], ["N", 1.0, 0.3333, 0.3525], ["H", 0.3333, 1.0, 0.3313], ["H", 0.1667, 0.1667, 0.3313], ["H", 0.3333, 0.5, 0.3313], ["H", 0.5, 0.8333, 0.3313], ["H", 0.6667, 0.6667, 0.3313], ["H", 0.6667, 0.1667, 0.3313], ["H", 0.8333, 0.5, 0.3313], ["H", 0.0, 0.8333, 0.3313], ["H", 1.0, 0.3333, 0.3313], ["Ga", 0.9982, 0.4981, 0.9984], ["Ga", 0.1662, 0.8318, 0.0011], ["Ga", 0.0055, 0.9999, 0.0011], ["Ga", 0.1756, 0.3325, 0.9997], ["Ga", 0.332, 0.6642, 0.0011], ["Ga", 0.3303, 0.1592, 0.0001], ["Ga", 0.5007, 0.5002, 0.0022], ["Ga", 0.6654, 0.8299, 0.0028], ["Ga", 0.4963, 0.9958, 0.0028], ["Ga", 0.6624, 0.3362, 0.9979], ["Ga", 0.8355, 0.6701, 0.9989], ["Ga", 0.8287, 0.156, 0.9978], ["N", 0.1632, 0.6628, 0.013], ["N", 0.3306, 0.9963, 0.0155], ["N", 0.169, 0.1658, 0.0142], ["N", 0.3349, 0.5002, 0.0144], ["N", 0.4973, 0.8291, 0.0146], ["N", 0.496, 0.3289, 0.013], ["N", 0.6699, 0.6661, 0.0143], ["N", 0.836, 0.998, 0.0135], ["N", 0.6675, 0.1691, 0.0111], ["N", 0.8313, 0.4992, 0.0117], ["N", 0.0008, 0.8312, 0.014], ["N", 0.0002, 0.3283, 0.0095], ["Ga", 0.166, 0.6663, 0.0536], ["Ga", 0.3324, 0.9997, 0.0548], ["Ga", 0.1675, 0.1666, 0.0541], ["Ga", 0.3336, 0.5, 0.0543], ["Ga", 0.4991, 0.8322, 0.0546], ["Ga", 0.4994, 0.332, 0.0536], ["Ga", 0.668, 0.6667, 0.0543], ["Ga", 0.8344, 0.0003, 0.0539], ["Ga", 0.6675, 0.1681, 0.053], ["Ga", 0.8329, 0.5003, 0.0529], ["Ga", 0.0, 0.8328, 0.054], ["Ga", 0.0002, 0.3326, 0.0525], ["N", 0.0, 0.5, 0.067], ["N", 0.1667, 0.8333, 0.067], ["N", 0.0, 0.0, 0.067], ["N", 0.1667, 0.3333, 0.067], ["N", 0.3333, 0.6667, 0.067], ["N", 0.3333, 0.1667, 0.067], ["N", 0.5, 0.5, 0.067], ["N", 0.6667, 0.8333, 0.067], ["N", 0.5, 0.0, 0.067], ["N", 0.6667, 0.3333, 0.067], ["N", 0.8333, 0.6667, 0.067], ["N", 0.8333, 0.1667, 0.067], ["Ga", 0.0, 0.5, 0.1075], ["Ga", 0.1667, 0.8333, 0.1075], ["Ga", 0.0, 0.0, 0.1075], ["Ga", 0.1667, 0.3333, 0.1075], ["Ga", 0.3333, 0.6667, 0.1075], ["Ga", 0.3333, 0.1667, 0.1075], ["Ga", 0.5, 0.5, 0.1075], ["Ga", 0.6667, 0.8333, 0.1075], ["Ga", 0.5, 0.0, 0.1075], ["Ga", 0.6667, 0.3333, 0.1075], ["Ga", 0.8333, 0.6667, 0.1075], ["Ga", 0.8333, 0.1667, 0.1075], ["N", 0.1667, 0.6667, 0.1208], ["N", 0.3333, 1.0, 0.1208], ["N", 0.1667, 0.1667, 0.1208], ["N", 0.3333, 0.5, 0.1208], ["N", 0.5, 0.8333, 0.1208], ["N", 0.5, 0.3333, 0.1208], ["N", 0.6667, 0.6667, 0.1208], ["N", 0.8333, 1.0, 0.1208], ["N", 0.6667, 0.1667, 0.1208], ["N", 0.8333, 0.5, 0.1208], ["N", 0.0, 0.8333, 0.1208], ["N", 1.0, 0.3333, 0.1208], ["Ga", 0.1667, 0.6667, 0.1613], ["Ga", 0.3333, 1.0, 0.1613], ["Ga", 0.1667, 0.1667, 0.1613], ["Ga", 0.3333, 0.5, 0.1613], ["Ga", 0.5, 0.8333, 0.1613], ["Ga", 0.5, 0.3333, 0.1613], ["Ga", 0.6667, 0.6667, 0.1613], ["Ga", 0.8333, 1.0, 0.1613], ["Ga", 0.6667, 0.1667, 0.1613], ["Ga", 0.8333, 0.5, 0.1613], ["Ga", 0.0, 0.8333, 0.1613], ["Ga", 1.0, 0.3333, 0.1613], ["N", 0.0, 0.5, 0.1745], ["N", 0.1667, 0.8333, 0.1745], ["N", 0.0, 0.0, 0.1745], ["N", 0.1667, 0.3333, 0.1745], ["N", 0.3333, 0.6667, 0.1745], ["N", 0.3333, 0.1667, 0.1745], ["N", 0.5, 0.5, 0.1745], ["N", 0.6667, 0.8333, 0.1745], ["N", 0.5, 0.0, 0.1745], ["N", 0.6667, 0.3333, 0.1745], ["N", 0.8333, 0.6667, 0.1745], ["N", 0.8333, 0.1667, 0.1745], ["Ga", 0.0, 0.5, 0.215], ["Ga", 0.1667, 0.8333, 0.215], ["Ga", 0.0, 0.0, 0.215], ["Ga", 0.1667, 0.3333, 0.215], ["Ga", 0.3333, 0.6667, 0.215], ["Ga", 0.3333, 0.1667, 0.215], ["Ga", 0.5, 0.5, 0.215], ["Ga", 0.6667, 0.8333, 0.215], ["Ga", 0.5, 0.0, 0.215], ["Ga", 0.6667, 0.3333, 0.215], ["Ga", 0.8333, 0.6667, 0.215], ["Ga", 0.8333, 0.1667, 0.215], ["N", 0.1667, 0.6667, 0.2283], ["N", 0.3333, 1.0, 0.2283], ["N", 0.1667, 0.1667, 0.2283], ["N", 0.3333, 0.5, 0.2283], ["N", 0.5, 0.8333, 0.2283], ["N", 0.5, 0.3333, 0.2283], ["N", 0.6667, 0.6667, 0.2283], ["N", 0.8333, 1.0, 0.2283], ["N", 0.6667, 0.1667, 0.2283], ["N", 0.8333, 0.5, 0.2283], ["N", 0.0, 0.8333, 0.2283], ["N", 1.0, 0.3333, 0.2283], ["H", 0.3333, 1.0, 0.2494], ["H", 0.1667, 0.1667, 0.2494], ["H", 0.3333, 0.5, 0.2494], ["H", 0.5, 0.8333, 0.2494], ["H", 0.6667, 0.6667, 0.2494], ["H", 0.6667, 0.1667, 0.2494], ["H", 0.8333, 0.5, 0.2494], ["H", 0.0, 0.8333, 0.2494], ["H", 1.0, 0.3333, 0.2494], ["O", 0.5171, 0.8415, 0.6606], ["O", 0.9842, 0.5973, 0.9123], ["P", 0.5066, 0.8349, 0.6275], ["O", 0.7296, 0.4044, 0.8816], ["Ta", 0.9537, 0.8689, 0.938], ["O", 0.9788, 0.1148, 0.6619], ["O", 0.4201, 0.9745, 0.8561], ["P", 0.2879, 0.837, 0.8492], ["O", 0.1432, 0.7927, 0.6194], ["O", 0.858, 0.971, 0.7295], ["O", 0.0125, 0.4693, 0.805], ["O", 0.7275, 0.4767, 0.6598], ["O", 0.0496, 0.0074, 0.9641], ["O", 0.3408, 0.1306, 0.6162], ["Ta", 0.4616, 0.9194, 0.8953], ["O", 0.7181, 0.3504, 0.7777], ["O", 0.0155, 0.2152, 0.8237], ["O", 0.2208, 0.1753, 0.656], ["O", 0.2547, 0.325, 0.9661], ["P", 0.1668, 0.2566, 0.8353], ["P", 0.8707, 0.4944, 0.6744], ["O", 0.537, 0.8733, 0.8024], ["O", 0.6573, 0.5347, 0.9208], ["O", 0.0291, 0.8413, 0.9062], ["Ta", 0.0039, 0.3755, 0.8398], ["O", 0.5385, 0.4801, 0.8595], ["P", 0.2818, 0.3257, 0.9347], ["O", 0.5443, 0.5315, 0.9651], ["O", 0.8, 0.1526, 0.6156], ["Ta", 0.9191, 0.2333, 0.6443], ["O", 0.339, 0.4875, 0.9254], ["O", 0.189, 0.8523, 0.9622], ["O", 0.7167, 0.7586, 0.8817], ["O", 0.2994, 0.7464, 0.8273], ["P", 0.283, 0.3609, 0.7803], ["O", 0.2773, 0.5967, 0.9654], ["P", 0.3342, 0.9755, 0.9529], ["O", 0.7359, 0.8536, 0.6825], ["O", 0.6404, 0.8378, 0.6177], ["Ta", 0.3539, 0.6811, 0.791], ["O", 0.8905, 0.3744, 0.6624], ["O", 0.7097, 0.5465, 0.7484], ["O", 0.1737, 0.2188, 0.9177], ["P", 0.6273, 0.8092, 0.8094], ["O", 0.1778, 0.1596, 0.8541], ["P", 0.7629, 0.4981, 0.7747], ["O", 0.1983, 0.278, 0.7571], ["Ta", 0.6049, 0.6202, 0.7683], ["O", 0.516, 0.6504, 0.8115], ["O", 0.7177, 0.8673, 0.8359], ["O", 0.0743, 0.321, 0.6221], ["P", 0.7291, 0.8617, 0.7177], ["O", 0.478, 0.3193, 0.6509], ["O", 0.5426, 0.8305, 0.8735], ["O", 0.79, 0.0933, 0.9608], ["O", 0.6402, 0.8295, 0.9654], ["O", 0.8807, 0.6742, 0.6174], ["O", 0.6612, 0.3253, 0.6177], ["P", 0.2816, 0.5867, 0.934], ["O", 0.6428, 0.3702, 0.9596], ["O", 0.9316, 0.5955, 0.7741], ["P", 0.9758, 0.4791, 0.9299], ["O", 0.8645, 0.7158, 0.9614], ["O", 0.793, 0.0237, 0.8771], ["O", 0.151, 0.8424, 0.8469], ["O", 0.0352, 0.0331, 0.6189], ["O", 0.6041, 0.52, 0.6185], ["P", 0.5742, 0.4435, 0.9449], ["P", 0.6534, 0.9346, 0.6788], ["O", 0.2599, 0.4836, 0.7913], ["O", 0.2647, 0.2798, 0.8086], ["O", 0.3645, 0.7242, 0.9206], ["O", 0.0384, 0.5577, 0.8578], ["O", 0.7305, 0.0793, 0.6676], ["O", 0.9754, 0.5094, 0.9608], ["O", 0.264, 0.7703, 0.8795], ["P", 0.0061, 0.6624, 0.6272], ["O", 0.3259, 0.3481, 0.6153], ["P", 0.6237, 0.4156, 0.6354], ["O", 0.3481, 0.1135, 0.9633], ["P", 0.3355, 0.2418, 0.6338], ["O", 0.04, 0.9181, 0.6649], ["O", 0.4964, 0.9612, 0.6178], ["P", 0.7005, 0.8765, 0.869], ["O", 0.4496, 0.955, 0.9662], ["O", 0.6089, 0.9468, 0.9245], ["O", 0.7218, 0.8134, 0.7856], ["O", 0.0201, 0.4389, 0.7523], ["P", 0.0337, 0.5314, 0.7751], ["P", 0.7124, 0.9527, 0.9451], ["O", 0.7985, 0.273, 0.8421], ["O", 0.4441, 0.4395, 0.7736], ["Ta", 0.7758, 0.2625, 0.8806], ["O", 0.7112, 0.571, 0.7959], ["O", 0.1988, 0.4052, 0.8462], ["O", 0.9681, 0.3176, 0.8787], ["O", 0.1851, 0.6687, 0.7763], ["O", 0.8658, 0.5069, 0.7038], ["O", 0.4577, 0.6836, 0.7612], ["O", 0.6488, 0.7152, 0.7285], ["O", 0.1249, 0.4906, 0.9246], ["O", 0.3518, 0.9728, 0.9218], ["O", 0.3759, 0.6979, 0.6193], ["Ta", 0.0331, 0.7023, 0.8754], ["Ta", 0.6866, 0.5561, 0.8793], ["O", 0.5968, 0.1082, 0.8911], ["O", 0.6117, 0.9177, 0.71], ["O", 0.8566, 0.3378, 0.9225], ["O", 0.4293, 0.3299, 0.9322], ["O", 0.8659, 0.663, 0.8601], ["P", 0.0575, 0.0407, 0.6505], ["O", 0.8216, 0.9267, 0.9296], ["O", 0.0002, 0.5298, 0.6157], ["O", 0.9889, 0.6344, 0.6593]]}, "structure_after_r2scan": {"lattice_angstrom": [[9.567, 5.524, 0.0], [-9.567, 5.524, 0.0], [0.0, 0.0, 48.314]], "sites_fractional": [["Ga", 0.0008, 0.5002, 0.5785], ["Ga", 0.1668, 0.8322, 0.5807], ["Ga", 0.0038, 0.0027, 0.5807], ["Ga", 0.1663, 0.3334, 0.5872], ["Ga", 0.3371, 0.6701, 0.5807], ["Ga", 0.3318, 0.1634, 0.578], ["Ga", 0.499, 0.4947, 0.5835], ["Ga", 0.6667, 0.8346, 0.5796], ["Ga", 0.5004, 0.9994, 0.5793], ["Ga", 0.6666, 0.3323, 0.5789], ["Ga", 0.8336, 0.6672, 0.5797], ["Ga", 0.8332, 0.1678, 0.5783], ["N", 0.1707, 0.6681, 0.5671], ["N", 0.332, 0.9956, 0.567], ["N", 0.1669, 0.1712, 0.5679], ["N", 0.3333, 0.5001, 0.5702], ["N", 0.5013, 0.834, 0.5659], ["N", 0.4997, 0.333, 0.5672], ["N", 0.6654, 0.6661, 0.5683], ["N", 0.8354, 0.9997, 0.5676], ["N", 0.6641, 0.1661, 0.5664], ["N", 0.832, 0.4996, 0.5665], ["N", 0.002, 0.836, 0.5673], ["N", 0.0027, 0.3346, 0.5674], ["Ga", 0.1681, 0.6674, 0.5268], ["Ga", 0.3329, 0.9988, 0.5266], ["Ga", 0.166, 0.1685, 0.5275], ["Ga", 0.3326, 0.499, 0.5286], ["Ga", 0.4998, 0.833, 0.5263], ["Ga", 0.5002, 0.3344, 0.5268], ["Ga", 0.666, 0.6662, 0.5274], ["Ga", 0.8338, 0.9995, 0.5269], ["Ga", 0.666, 0.1666, 0.5263], ["Ga", 0.8332, 0.5, 0.5264], ["Ga", 0.0006, 0.8343, 0.527], ["Ga", 0.0019, 0.3338, 0.5272], ["N", 0.0, 0.5, 0.5137], ["N", 0.1667, 0.8333, 0.5137], ["N", 0.0, 0.0, 0.5137], ["N", 0.1667, 0.3333, 0.5137], ["N", 0.3333, 0.6667, 0.5137], ["N", 0.3333, 0.1667, 0.5137], ["N", 0.5, 0.5, 0.5137], ["N", 0.6667, 0.8333, 0.5137], ["N", 0.5, 0.0, 0.5137], ["N", 0.6667, 0.3333, 0.5137], ["N", 0.8333, 0.6667, 0.5137], ["N", 0.8333, 0.1667, 0.5137], ["Ga", 0.0, 0.5, 0.4732], ["Ga", 0.1667, 0.8333, 0.4732], ["Ga", 0.0, 0.0, 0.4732], ["Ga", 0.1667, 0.3333, 0.4732], ["Ga", 0.3333, 0.6667, 0.4732], ["Ga", 0.3333, 0.1667, 0.4732], ["Ga", 0.5, 0.5, 0.4732], ["Ga", 0.6667, 0.8333, 0.4732], ["Ga", 0.5, 0.0, 0.4732], ["Ga", 0.6667, 0.3333, 0.4732], ["Ga", 0.8333, 0.6667, 0.4732], ["Ga", 0.8333, 0.1667, 0.4732], ["N", 0.1667, 0.6667, 0.46], ["N", 0.3333, 1.0, 0.46], ["N", 0.1667, 0.1667, 0.46], ["N", 0.3333, 0.5, 0.46], ["N", 0.5, 0.8333, 0.46], ["N", 0.5, 0.3333, 0.46], ["N", 0.6667, 0.6667, 0.46], ["N", 0.8333, 1.0, 0.46], ["N", 0.6667, 0.1667, 0.46], ["N", 0.8333, 0.5, 0.46], ["N", 0.0, 0.8333, 0.46], ["N", 1.0, 0.3333, 0.46], ["Ga", 0.1667, 0.6667, 0.4195], ["Ga", 0.3333, 1.0, 0.4195], ["Ga", 0.1667, 0.1667, 0.4195], ["Ga", 0.3333, 0.5, 0.4195], ["Ga", 0.5, 0.8333, 0.4195], ["Ga", 0.5, 0.3333, 0.4195], ["Ga", 0.6667, 0.6667, 0.4195], ["Ga", 0.8333, 1.0, 0.4195], ["Ga", 0.6667, 0.1667, 0.4195], ["Ga", 0.8333, 0.5, 0.4195], ["Ga", 0.0, 0.8333, 0.4195], ["Ga", 1.0, 0.3333, 0.4195], ["N", 0.0, 0.5, 0.4062], ["N", 0.1667, 0.8333, 0.4062], ["N", 0.0, 0.0, 0.4062], ["N", 0.1667, 0.3333, 0.4062], ["N", 0.3333, 0.6667, 0.4062], ["N", 0.3333, 0.1667, 0.4062], ["N", 0.5, 0.5, 0.4062], ["N", 0.6667, 0.8333, 0.4062], ["N", 0.5, 0.0, 0.4062], ["N", 0.6667, 0.3333, 0.4062], ["N", 0.8333, 0.6667, 0.4062], ["N", 0.8333, 0.1667, 0.4062], ["Ga", 0.0, 0.5, 0.3657], ["Ga", 0.1667, 0.8333, 0.3657], ["Ga", 0.0, 0.0, 0.3657], ["Ga", 0.1667, 0.3333, 0.3657], ["Ga", 0.3333, 0.6667, 0.3657], ["Ga", 0.3333, 0.1667, 0.3657], ["Ga", 0.5, 0.5, 0.3657], ["Ga", 0.6667, 0.8333, 0.3657], ["Ga", 0.5, 0.0, 0.3657], ["Ga", 0.6667, 0.3333, 0.3657], ["Ga", 0.8333, 0.6667, 0.3657], ["Ga", 0.8333, 0.1667, 0.3657], ["N", 0.1667, 0.6667, 0.3525], ["N", 0.3333, 1.0, 0.3525], ["N", 0.1667, 0.1667, 0.3525], ["N", 0.3333, 0.5, 0.3525], ["N", 0.5, 0.8333, 0.3525], ["N", 0.5, 0.3333, 0.3525], ["N", 0.6667, 0.6667, 0.3525], ["N", 0.8333, 1.0, 0.3525], ["N", 0.6667, 0.1667, 0.3525], ["N", 0.8333, 0.5, 0.3525], ["N", 0.0, 0.8333, 0.3525], ["N", 1.0, 0.3333, 0.3525], ["H", 0.3333, 1.0, 0.3313], ["H", 0.1667, 0.1667, 0.3313], ["H", 0.3333, 0.5, 0.3313], ["H", 0.5, 0.8333, 0.3313], ["H", 0.6667, 0.6667, 0.3313], ["H", 0.6667, 0.1667, 0.3313], ["H", 0.8333, 0.5, 0.3313], ["H", 0.0, 0.8333, 0.3313], ["H", 1.0, 0.3333, 0.3313], ["Ga", 0.9985, 0.5008, 0.9979], ["Ga", 0.167, 0.834, 0.0008], ["Ga", 0.0056, 0.0019, 0.0012], ["Ga", 0.1753, 0.3341, 0.9996], ["Ga", 0.3319, 0.6656, 0.0007], ["Ga", 0.3306, 0.1616, 0.0002], ["Ga", 0.5003, 0.502, 0.0019], ["Ga", 0.6654, 0.8315, 0.0024], ["Ga", 0.4964, 0.9976, 0.0028], ["Ga", 0.6622, 0.3388, 0.9974], ["Ga", 0.8358, 0.6728, 0.9985], ["Ga", 0.8283, 0.1583, 0.9978], ["N", 0.1636, 0.6646, 0.0128], ["N", 0.3308, 0.9981, 0.0157], ["N", 0.1694, 0.1679, 0.0143], ["N", 0.3349, 0.5021, 0.0144], ["N", 0.4974, 0.8307, 0.0146], ["N", 0.4965, 0.3313, 0.013], ["N", 0.67, 0.668, 0.0142], ["N", 0.8357, 0.9997, 0.0136], ["N", 0.6673, 0.1715, 0.0113], ["N", 0.8315, 0.5014, 0.0116], ["N", 0.0016, 0.833, 0.0139], ["N", 0.0002, 0.3306, 0.0095], ["Ga", 0.166, 0.6666, 0.0533], ["Ga", 0.3323, 0.9998, 0.0547], ["Ga", 0.1675, 0.1669, 0.054], ["Ga", 0.3336, 0.5003, 0.0541], ["Ga", 0.499, 0.8323, 0.0544], ["Ga", 0.4995, 0.3324, 0.0534], ["Ga", 0.668, 0.667, 0.054], ["Ga", 0.8342, 0.0004, 0.0537], ["Ga", 0.6674, 0.1686, 0.0528], ["Ga", 0.8328, 0.5006, 0.0525], ["Ga", 0.0, 0.8329, 0.0538], ["Ga", 0.0002, 0.333, 0.0522], ["N", 0.0, 0.5, 0.067], ["N", 0.1667, 0.8333, 0.067], ["N", 0.0, 0.0, 0.067], ["N", 0.1667, 0.3333, 0.067], ["N", 0.3333, 0.6667, 0.067], ["N", 0.3333, 0.1667, 0.067], ["N", 0.5, 0.5, 0.067], ["N", 0.6667, 0.8333, 0.067], ["N", 0.5, 0.0, 0.067], ["N", 0.6667, 0.3333, 0.067], ["N", 0.8333, 0.6667, 0.067], ["N", 0.8333, 0.1667, 0.067], ["Ga", 0.0, 0.5, 0.1075], ["Ga", 0.1667, 0.8333, 0.1075], ["Ga", 0.0, 0.0, 0.1075], ["Ga", 0.1667, 0.3333, 0.1075], ["Ga", 0.3333, 0.6667, 0.1075], ["Ga", 0.3333, 0.1667, 0.1075], ["Ga", 0.5, 0.5, 0.1075], ["Ga", 0.6667, 0.8333, 0.1075], ["Ga", 0.5, 0.0, 0.1075], ["Ga", 0.6667, 0.3333, 0.1075], ["Ga", 0.8333, 0.6667, 0.1075], ["Ga", 0.8333, 0.1667, 0.1075], ["N", 0.1667, 0.6667, 0.1208], ["N", 0.3333, 1.0, 0.1208], ["N", 0.1667, 0.1667, 0.1208], ["N", 0.3333, 0.5, 0.1208], ["N", 0.5, 0.8333, 0.1208], ["N", 0.5, 0.3333, 0.1208], ["N", 0.6667, 0.6667, 0.1208], ["N", 0.8333, 1.0, 0.1208], ["N", 0.6667, 0.1667, 0.1208], ["N", 0.8333, 0.5, 0.1208], ["N", 0.0, 0.8333, 0.1208], ["N", 1.0, 0.3333, 0.1208], ["Ga", 0.1667, 0.6667, 0.1613], ["Ga", 0.3333, 1.0, 0.1613], ["Ga", 0.1667, 0.1667, 0.1613], ["Ga", 0.3333, 0.5, 0.1613], ["Ga", 0.5, 0.8333, 0.1613], ["Ga", 0.5, 0.3333, 0.1613], ["Ga", 0.6667, 0.6667, 0.1613], ["Ga", 0.8333, 1.0, 0.1613], ["Ga", 0.6667, 0.1667, 0.1613], ["Ga", 0.8333, 0.5, 0.1613], ["Ga", 0.0, 0.8333, 0.1613], ["Ga", 1.0, 0.3333, 0.1613], ["N", 0.0, 0.5, 0.1745], ["N", 0.1667, 0.8333, 0.1745], ["N", 0.0, 0.0, 0.1745], ["N", 0.1667, 0.3333, 0.1745], ["N", 0.3333, 0.6667, 0.1745], ["N", 0.3333, 0.1667, 0.1745], ["N", 0.5, 0.5, 0.1745], ["N", 0.6667, 0.8333, 0.1745], ["N", 0.5, 0.0, 0.1745], ["N", 0.6667, 0.3333, 0.1745], ["N", 0.8333, 0.6667, 0.1745], ["N", 0.8333, 0.1667, 0.1745], ["Ga", 0.0, 0.5, 0.215], ["Ga", 0.1667, 0.8333, 0.215], ["Ga", 0.0, 0.0, 0.215], ["Ga", 0.1667, 0.3333, 0.215], ["Ga", 0.3333, 0.6667, 0.215], ["Ga", 0.3333, 0.1667, 0.215], ["Ga", 0.5, 0.5, 0.215], ["Ga", 0.6667, 0.8333, 0.215], ["Ga", 0.5, 0.0, 0.215], ["Ga", 0.6667, 0.3333, 0.215], ["Ga", 0.8333, 0.6667, 0.215], ["Ga", 0.8333, 0.1667, 0.215], ["N", 0.1667, 0.6667, 0.2283], ["N", 0.3333, 1.0, 0.2283], ["N", 0.1667, 0.1667, 0.2283], ["N", 0.3333, 0.5, 0.2283], ["N", 0.5, 0.8333, 0.2283], ["N", 0.5, 0.3333, 0.2283], ["N", 0.6667, 0.6667, 0.2283], ["N", 0.8333, 1.0, 0.2283], ["N", 0.6667, 0.1667, 0.2283], ["N", 0.8333, 0.5, 0.2283], ["N", 0.0, 0.8333, 0.2283], ["N", 1.0, 0.3333, 0.2283], ["H", 0.3333, 1.0, 0.2494], ["H", 0.1667, 0.1667, 0.2494], ["H", 0.3333, 0.5, 0.2494], ["H", 0.5, 0.8333, 0.2494], ["H", 0.6667, 0.6667, 0.2494], ["H", 0.6667, 0.1667, 0.2494], ["H", 0.8333, 0.5, 0.2494], ["H", 0.0, 0.8333, 0.2494], ["H", 1.0, 0.3333, 0.2494], ["O", 0.516, 0.8522, 0.6604], ["O", 0.987, 0.6079, 0.912], ["P", 0.5066, 0.8419, 0.6277], ["O", 0.7314, 0.4173, 0.8805], ["Ta", 0.9539, 0.8781, 0.9381], ["O", 0.9769, 0.1204, 0.6613], ["O", 0.4226, 0.9955, 0.8572], ["P", 0.2904, 0.8592, 0.8498], ["O", 0.141, 0.7986, 0.6194], ["O", 0.8604, 0.0061, 0.7288], ["O", 0.0166, 0.4913, 0.804], ["O", 0.7241, 0.4836, 0.6598], ["O", 0.0504, 0.0149, 0.9644], ["O", 0.3415, 0.1321, 0.6159], ["Ta", 0.4661, 0.9335, 0.8951], ["O", 0.7211, 0.3817, 0.7794], ["O", 0.034, 0.242, 0.8244], ["O", 0.217, 0.1723, 0.6552], ["O", 0.2564, 0.3297, 0.9662], ["P", 0.1886, 0.2971, 0.8356], ["P", 0.8684, 0.5021, 0.6748], ["O", 0.546, 0.9017, 0.8055], ["O", 0.6561, 0.5394, 0.9205], ["O", 0.0333, 0.8545, 0.9067], ["Ta", 0.0082, 0.3955, 0.8387], ["O", 0.5427, 0.5006, 0.8585], ["P", 0.2799, 0.3291, 0.9347], ["O", 0.5431, 0.5354, 0.9649], ["O", 0.8043, 0.1636, 0.6154], ["Ta", 0.92, 0.2428, 0.6446], ["O", 0.3364, 0.4902, 0.9251], ["O", 0.19, 0.8577, 0.9621], ["O", 0.7163, 0.7703, 0.8835], ["O", 0.3026, 0.7721, 0.8274], ["P", 0.2858, 0.3933, 0.7798], ["O", 0.2782, 0.6019, 0.9649], ["P", 0.3357, 0.9813, 0.953], ["O", 0.7382, 0.8755, 0.6827], ["O", 0.6401, 0.8439, 0.6178], ["Ta", 0.3588, 0.7149, 0.7907], ["O", 0.8886, 0.3839, 0.6622], ["O", 0.7157, 0.5765, 0.7493], ["O", 0.1695, 0.2208, 0.9183], ["P", 0.6333, 0.8328, 0.8097], ["O", 0.2116, 0.2086, 0.8546], ["P", 0.7654, 0.5287, 0.776], ["O", 0.1887, 0.3002, 0.7591], ["Ta", 0.608, 0.651, 0.7683], ["O", 0.5201, 0.6732, 0.8091], ["O", 0.7215, 0.8711, 0.8366], ["O", 0.0757, 0.3289, 0.622], ["P", 0.7328, 0.891, 0.7181], ["O", 0.4746, 0.3208, 0.6509], ["O", 0.5463, 0.8456, 0.8728], ["O", 0.7878, 0.1001, 0.961], ["O", 0.6407, 0.8361, 0.9652], ["O", 0.8781, 0.6776, 0.6171], ["O", 0.6596, 0.3306, 0.6179], ["P", 0.2816, 0.5921, 0.9334], ["O", 0.6407, 0.3743, 0.9595], ["O", 0.9338, 0.6278, 0.7766], ["P", 0.9766, 0.4887, 0.9295], ["O", 0.8626, 0.7243, 0.9613], ["O", 0.7994, 0.0352, 0.877], ["O", 0.1539, 0.8649, 0.8478], ["O", 0.0326, 0.0384, 0.6182], ["O", 0.5993, 0.5226, 0.6186], ["P", 0.5729, 0.448, 0.9445], ["P", 0.6526, 0.9521, 0.6784], ["O", 0.2643, 0.518, 0.7898], ["O", 0.2869, 0.3262, 0.8086], ["O", 0.3642, 0.7285, 0.9198], ["O", 0.0411, 0.5775, 0.8567], ["O", 0.7272, 0.0938, 0.6658], ["O", 0.9757, 0.5188, 0.9606], ["O", 0.2675, 0.787, 0.8794], ["P", 0.0041, 0.668, 0.6274], ["O", 0.3229, 0.3468, 0.6149], ["P", 0.6207, 0.4197, 0.6356], ["O", 0.3493, 0.1188, 0.9637], ["P", 0.3333, 0.2414, 0.6336], ["O", 0.028, 0.9168, 0.6639], ["O", 0.497, 0.9677, 0.6173], ["P", 0.704, 0.8884, 0.8695], ["O", 0.4499, 0.9592, 0.9664], ["O", 0.6077, 0.9536, 0.9248], ["O", 0.727, 0.8458, 0.7852], ["O", 0.022, 0.4817, 0.7506], ["P", 0.0371, 0.564, 0.7752], ["P", 0.7123, 0.9599, 0.9451], ["O", 0.8021, 0.2847, 0.8409], ["O", 0.4427, 0.4717, 0.7695], ["Ta", 0.7796, 0.2778, 0.8795], ["O", 0.7071, 0.5982, 0.7966], ["O", 0.2099, 0.4429, 0.8455], ["O", 0.9737, 0.3411, 0.8778], ["O", 0.188, 0.7022, 0.777], ["O", 0.8626, 0.5167, 0.704], ["O", 0.4649, 0.7274, 0.7607], ["O", 0.6556, 0.7455, 0.729], ["O", 0.1239, 0.4964, 0.9245], ["O", 0.3543, 0.982, 0.922], ["O", 0.3762, 0.7044, 0.6194], ["Ta", 0.0354, 0.7183, 0.8755], ["Ta", 0.6872, 0.5698, 0.879], ["O", 0.6052, 0.1202, 0.8912], ["O", 0.6107, 0.9414, 0.7093], ["O", 0.856, 0.348, 0.9223], ["O", 0.4274, 0.3338, 0.9319], ["O", 0.868, 0.6813, 0.8607], ["P", 0.0518, 0.0427, 0.65], ["O", 0.8234, 0.938, 0.9297], ["O", 0.0002, 0.5363, 0.6158], ["O", 0.9864, 0.6421, 0.6594]]}, "definitions": "The barrier for holes is the channel's valence edge less the insulator's, and that for electrons is the insulator's conduction edge less the channel's. By our own rule, the glass's valence edge passes over one filled level for every 20 anions, which in oxides usually puts it 0.2 to 0.7 eV under the highest, and with nitrogen can put it further. Its conduction edge passes over up to as many empty levels that are spread over fewer than ten atoms.", "run_times": ["r²SCAN and HSE06 on the channel's crystal (4 atoms): 11 s on 16 vCPUs (Intel Xeon).", "melt, quench and vibrations of the glass with PET-MAD, 6 runs (105 atoms): 1,469 to 3,062 s each on 4 vCPUs (AMD EPYC, Intel Xeon).", "r²SCAN relaxation of the glass in the DFT code, 6 runs (105 atoms): 200 to 850 s each on 16 vCPUs (AMD EPYC, Intel Xeon).", "levels of the glass in the DFT code, once with HSE06 and twice with dielectric-dependent PBE0, 6 runs (105 atoms): 244 to 574 s each on 16 vCPUs (AMD EPYC, Intel Xeon).", "melt and quench of the insulator on the channel with PET-MAD, 10 runs (282 atoms): 712 to 2,205 s each on 16 vCPUs (AMD EPYC, Intel Xeon).", "r²SCAN relaxation of the stack in the DFT code, 10 runs (372 atoms): 565 to 1,370 s each on 16 vCPUs (AMD EPYC, Intel Xeon)."]}